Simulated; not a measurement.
{"formula": "CrCo3Ir12", "space_group": "P4/mmm", "property": "magnetocrystalline anisotropy and orbital moments", "method": {"name": "r²SCAN with spin–orbit coupling, in the projected form, by second variation, summed by tetrahedra", "program": "dft", "known_error": "On 20 ferromagnetic metals in our tests, given their measured structures and orders, it had the measured easy direction for 16 and the anisotropy constant within a factor of two for 10, but another order can reverse its sign. r²SCAN has no unique form for spins that can tilt. On 60 random magnets with small cells, in the DFT code but with smearing, older PAW data and coarser k-meshes, the spin–orbit part in its multicollinear form, which we trust less, differed from the projected form's by a median of 21%, and had the other sign for 6. In the projected form, second variation came within 10% of self-consistent runs for 56 of the 58 of those that had both."}, "notes": ["With so heavy an element, second variation can be a third off a self-consistent result.", "The anisotropy is for 0 K, and includes the dipolar energy. We haven't tested the orbital moments against measurements.", "The remaining notes are on the crystal's structure and ground state.", "r²SCAN puts the magnetic metals Cr, Fe and Co too low in energy beside many of their compounds, so one that has been made can seem unstable, most of all where that element is among its competing phases.", "r²SCAN can give a metal moments that are too large, or that the real one lacks, and can choose the wrong order."], "values": {"anisotropy_constant_MJ_per_m3": -10.6, "anisotropy_energy_meV_per_magnetic_atom": -3.6, "easy_plane_at_right_angles_to": "c", "direction_is_clear_of_the_k_point_error": true, "spin_magnetisation_T": 0.08, "orbital_moments_μB": {"spins along c": {"Cr": 0.06, "Co1": 0.05, "Co2": 0.06, "Ir1": 0.065, "Ir2": 0.013, "Ir3": 0.034, "Ir4": 0.062, "Ir5": 0.004}, "spins along a": {"Cr": 0.049, "Co1": 0.045, "Co2": 0.059, "Ir1": 0.064, "Ir2": 0.009, "Ir3": 0.022, "Ir4": 0.062, "Ir5": 0.001}}}, "structure": {"cell": {"a": 3.788, "c": 15.158}, "sites": [["Cr", "1a", 0, 0, 0], ["Co", "1b", 0, 0, 0.5], ["Co", "2g", 0, 0, 0.2538], ["Ir", "1c", 0.5, 0.5, 0], ["Ir", "1d", 0.5, 0.5, 0.5], ["Ir", "2h", 0.5, 0.5, 0.2497], ["Ir", "4i", 0, 0.5, 0.125], ["Ir", "4i", 0, 0.5, 0.3753]], "relaxed_in": "r²SCAN", "starting_structure": "a calculated one from the Alexandria database"}, "ground_state": {"method": "r²SCAN", "program": "dft", "energy_above_hull_meV_per_atom": 40, "magnetic_order": "ferrimagnetic"}, "notes_on_the_results": {"notes": ["In the calculated order, spins are opposed in all of the Co1–Co2 pairs at 3.73 Å and in none of the Co1–Co1 pairs at 3.79 Å. An element's sites are numbered as they come in the structure. The real crystal's pattern can be another.", "Spin–orbit coupling is added to the collinear state by second variation. In r²SCAN the spin moments within atomic spheres are Cr −2.28, Co1 −1.94, Co2 1.97, Ir1 0.25, Ir2 −0.16, Ir3 0.26, Ir4 0.30 μB. The magnetic atoms are taken to be those of Cr, Co1 and Co2.", "The spins lie in the plane at right angles to c. Along c they cost 3.60 meV per magnetic atom more, so K = −10.61 MJ/m³, to within about 0.43 from the k-points and how they are summed.", "In meV per magnetic atom, the energy along a less that along c is made of −3.28 from spin–orbit coupling in second variation with smearing, −0.29 from removing the smearing and −0.03 from the dipolar fields between the atoms (without a sample's shape). Half the change in each element's spin–orbit energy is Cr −0.02, Co +0.30, Ir −2.73. That splits what two elements cause together equally between them, and would add up to the first part if second order were exact.", "Orbital moments are means over a site's atoms, projected on orthogonalised (Löwdin) atomic orbitals, in second variation, and positive where parallel to the atom's spin.", "The anisotropy field 2|K|/M would be 342.9 T, but no field, magnetic hardness or energy product is given as a value where μ₀M is under 0.2 T.", "The dipolar part is summed over the spin density of the run without spin–orbit coupling. It leaves out each atom's field on itself, taking an atom to be all the points that lie nearest to it.", "In its projected form, r²SCAN sees the spin density only along the direction that is being tested, so a tilt of the spins away from that direction has no exchange field.", "The finest k-mesh has 1,600 points. The directions' energies are summed on it by tetrahedra, which have no smearing but converge more slowly with the k-mesh. The density, the spin and orbital moments and the elements' shares have a Gaussian smearing of 0.1 eV. The PAW data and the cutoff, of 627 eV, are the defaults of the DFT code."]}, "run_times": {"this_property": ["r²SCAN single point (16 atoms, 200 k-points, spin-polarised): 34 s on 8 vCPUs (Intel Xeon).", "NumPy and SciPy, dipolar sum over the spin density: 7 s on 8 vCPUs (Intel Xeon).", "r²SCAN single point with force-theorem magnetic anisotropy, continued from the converged state (16 atoms, 200 k-points, 1,600-point k-mesh for the non-self-consistent bands, spin-polarised): 4.8 min on 8 vCPUs (Intel Xeon).", "Together these used 44 vCPU-minutes."]}}